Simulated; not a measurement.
{"formula": "Fe3OF5", "space_group": "P2_1", "property": "Bader charges", "method": {"name": "r²SCAN+U (U = 2.5 eV on Fe), with Bader's analysis of the density", "program": "our DFT code", "known_error": "In our tests on over 100 crystals, our DFT code's and VASP's mean charges of an element differed by 0.01 e in the median, and by about 0.3 e at most, in perchlorates, where our DFT code's match a calculation with all the electrons."}, "notes": ["Sites are numbered by element in the order of the structure's list, and are given only where an element's atoms differ by 0.05 e or more.", "A Bader charge is not an oxidation state: in a salt it's usually smaller, and in an alloy it also counts how the atoms share the space.", "Our own script averages the atoms' charges, and gives any maximum of the density on a bond between two like atoms of a non-metal or metalloid to those atoms.", "The remaining notes are on the crystal's structure and ground state.", "In our tests on five chlorides and bromides, the gap in r²SCAN with a U was up to 1.5 eV too narrow. We have tested no fluoride, whose gap may be several eV too narrow.", "r²SCAN+U can choose the wrong magnetic order, or give one to a crystal that really has none."], "caution": "The crystal's structure or ground state is in some doubt; see the notes after the results.", "structure": {"cell": {"a": 5.69, "b": 4.686, "c": 7.981, "beta": 91.12}, "sites": [["Fe", "2a", 0.0665, 0, 0.3258], ["Fe", "2a", 0.2566, 0.4903, 0.9852], ["Fe", "2a", 0.4053, 0.9566, 0.6669], ["O", "2a", 0.1977, 0.6705, 0.7548], ["F", "2a", 0.0616, 0.7654, 0.1156], ["F", "2a", 0.1091, 0.1878, 0.5505], ["F", "2a", 0.2892, 0.2666, 0.2276], ["F", "2a", 0.3714, 0.7799, 0.4155], ["F", "2a", 0.443, 0.1649, 0.9014]], "relaxed_in": "r²SCAN+U (U = 2.5 eV on Fe)", "starting_structure": "a calculated one from the Alexandria database"}, "values": {"mean_charges_e": {"Fe": 1.73, "O": -1.21, "F": -0.8}, "charges_of_unlike_sites_e": {"Fe1": 2.01, "Fe2": 1.59, "Fe3": 1.58}, "mean_basin_volumes_Å3": {"Fe": 9.2, "O": 14.2, "F": 12.9}}, "ground_state": {"method": "r²SCAN+U", "program": "our DFT code", "energy_above_hull_meV_per_atom": 44, "magnetic_order": "antiferromagnetic"}, "notes_on_the_results": {"notes": ["The remaining notes are on the crystal's structure and ground state.", "Another structure of this formula, one from the Materials Project in space group C2/m, lies 30 meV per atom below the crystal."]}, "run_times": {"this_property": ["Our DFT code, r²SCAN+U single point with Bader charges (36 atoms, 96 k-points, spin-polarised): 72 s on 16 vCPUs (AMD EPYC)."]}}